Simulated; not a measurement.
{"formula": "K2Os3O5Cl7", "space_group": "C2/c", "property": "electric field gradients and quadrupole couplings", "method": {"name": "r²SCAN", "program": "dft", "known_error": "These runs use the DFT code's usual PAW data, as the ground state did."}, "notes": ["The gradients are for atoms at rest. Vzz is the tensor's principal value of largest size. A coupling is the size of eQVzz/h, for the isotope's tabulated quadrupole moment Q (Stone, IAEA, INDC(NDS)-0833, 2021). A site's number counts its element's sites in the structure's order.", "Spin–orbit coupling is left out, which can move the gradients at and beside Os. In our tests it moved some heavy elements' by next to nothing, and Bi's in Bi₂Se₃ by over half.", "The gradients are those of the magnetic state, whose order, uneven filling of the orbitals or slight distortion can give a site a gradient or an asymmetry that the structure's symmetry forbids. Where it makes a site's atoms differ, the largest is given. An NQR line leaves out the hyperfine field of that order, which would split it.", "The gradient at Os depends on how its open d shell is filled, which spin–orbit coupling, left out here, can change. In our tests on four salts of Fe with nearly degenerate d orbitals, the splittings were mostly 1.6 to 3 times too large.", "The remaining notes are on the crystal's structure and ground state.", "Without a U, r²SCAN can turn an insulating oxide or halide with moments into a metal.", "r²SCAN can give a metal moments that are too large, or that the real one lacks, and can choose the wrong order."], "values": {"sites": {"K": {"Vzz_1e21_V_per_m2": 1.22, "asymmetry": 0.64, "isotope": "39K", "quadrupole_coupling_size_MHz": 1.78, "highest_NQR_line_MHz": 0.951}, "Os1": {"Vzz_1e21_V_per_m2": 23.0, "asymmetry": 0.41, "Vzz_axis": "at 90° to its shortest bond (to O)", "isotope": "189Os", "quadrupole_coupling_size_MHz": 478, "highest_NQR_line_MHz": 246}, "Os2": {"Vzz_1e21_V_per_m2": -20.3, "asymmetry": 0.22, "Vzz_axis": "towards a neighbouring O", "isotope": "189Os", "quadrupole_coupling_size_MHz": 423, "highest_NQR_line_MHz": 213}, "O1": {"Vzz_1e21_V_per_m2": 5.84, "asymmetry": 0.41, "isotope": "17O", "quadrupole_coupling_size_MHz": 3.62, "highest_NQR_line_MHz": 1.05}, "O2": {"Vzz_1e21_V_per_m2": 6.46, "asymmetry": 0.17, "isotope": "17O", "quadrupole_coupling_size_MHz": 4.0, "highest_NQR_line_MHz": 1.19}, "O3": {"Vzz_1e21_V_per_m2": 4.3, "asymmetry": 0.49, "isotope": "17O", "quadrupole_coupling_size_MHz": 2.66, "highest_NQR_line_MHz": 0.767}, "Cl1": {"Vzz_1e21_V_per_m2": 15.5, "asymmetry": 0.79, "isotope": "35Cl", "quadrupole_coupling_size_MHz": 30.7, "highest_NQR_line_MHz": 16.9}, "Cl2": {"Vzz_1e21_V_per_m2": 21.5, "asymmetry": 0.07, "isotope": "35Cl", "quadrupole_coupling_size_MHz": 42.4, "highest_NQR_line_MHz": 21.2}, "Cl3": {"Vzz_1e21_V_per_m2": 22.3, "asymmetry": 0.05, "isotope": "35Cl", "quadrupole_coupling_size_MHz": 44.1, "highest_NQR_line_MHz": 22.0}, "Cl4": {"Vzz_1e21_V_per_m2": 23.3, "asymmetry": 0.04, "isotope": "35Cl", "quadrupole_coupling_size_MHz": 46.0, "highest_NQR_line_MHz": 23.0}}}, "structure": {"cell": {"a": 16.619, "b": 8.496, "c": 10.487, "beta": 109.09}, "sites": [["K", "8f", 0.2223, 0.0331, 0.3629], ["Os", "4e", 0, 0.4416, 0.25], ["Os", "8f", 0.0014, 0.2104, 0.9569], ["O", "4a", 0, 0, 0], ["O", "8f", 0.0003, 0.2924, 0.12], ["O", "8f", 0.0006, 0.403, 0.8764], ["Cl", "4e", 0, 0.919, 0.25], ["Cl", "8f", 0.1499, 0.2023, 0.6234], ["Cl", "8f", 0.1524, 0.208, 0.0335], ["Cl", "8f", 0.1519, 0.436, 0.327]], "relaxed_in": "r²SCAN", "starting_structure": "a guess, made by putting other elements into another crystal's structure, and relaxing or resizing it with learned potentials"}, "ground_state": {"method": "r²SCAN", "program": "dft", "energy_above_hull_meV_per_atom": 0, "magnetic_order": "antiferromagnetic"}, "notes_on_the_results": {"notes": ["By Löwdin's projections in the DFT code, Os1's d orbitals hold 5.91 electrons, and dxy + dx²−y² − (dxz + dyz)/2 − dz² is −0.39, with z along the axis of Vzz; Os2's d orbitals hold 6.04 electrons, and dxy + dx²−y² − (dxz + dyz)/2 − dz² is +0.41, with z along the axis of Vzz. These counts move charge from anions to cations, so they compare only between sites with like neighbours, and to about 0.03 electron. A positive imbalance makes Vzz more positive, but uneven p orbitals, which aren't counted, often outweigh it.", "At K, O1, O2, O3, Cl1, Cl2, Cl3 and Cl4, a coarser mesh of k-points may change the gradient by up to a quarter, or by 0.04 × 10²¹ V/m² where it is small.", "We haven't compared a gradient at Os1 and Os2 with measurement, so the known error doesn't cover it."]}, "run_times": {"this_property": ["r²SCAN single point with electric field gradients (34 atoms, 144 k-points, spin-polarised): 2.1 min on 16 vCPUs (Intel Xeon).", "r²SCAN single point with electric field gradients on a coarser k-mesh as a check (34 atoms, 72 k-points, spin-polarised): 3.3 min on 16 vCPUs (Intel Xeon).", "r²SCAN single point (34 atoms, 60 k-points, spin-polarised): 4.2 min on 16 vCPUs (Intel Xeon).", "Together these used 2.6 vCPU-hours."]}}